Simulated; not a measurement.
{"formula": "Cs2TaSI5", "space_group": "I4mm", "property": "relaxed structure and formation energy", "method": {"name": "r²SCAN+rVV10", "program": "our DFT code"}, "notes": ["A learned potential took the relaxation's first steps, and DFT finished it. No distortion of lower symmetry was looked for, except any that an order of spins or orbitals brings, so the crystal may be unstable against one.", "The values with spin–orbit coupling rest on a further run, with no atom moved. All the others leave it out. In our tests on six compounds, our DFT code and VASP differed by 0.01 eV per atom on average in the coupling's effect on the formation energy.", "The hull is built from a list of measured and predicted phases of these elements, in the same method. Most of those were relaxed by a learned potential and then loosely by DFT, which in a few left the potential's cell as it was.", "In our tests the cohesive energies of 22 transition metals missed by 0.4 eV per atom on average, and a compound carries its elements' errors in proportion.", "A label such as I1 counts that element's sites, in the structure's order.", "The formation energy is relative to bcc Cs, bcc Ta, orthorhombic S₈ and solid I₂.", "Our list of phases has no other structure of this formula, so none was compared.", "With spin–orbit coupling a gap in r²SCAN+rVV10 is usually too narrow, so it needn't be nearer the real one than the gap without."], "caution": "Some of these results are doubtful; see the notes after them.", "structure": {"cell": {"a": 7.964, "c": 11.463}, "sites": [["Cs", "4b", 0, 0.5, 0], ["Ta", "2a", 0, 0, 0.221], ["S", "2a", 0, 0, 0.0305], ["I", "2a", 0, 0, 0.4863], ["I", "8c", 0.2464, 0.2464, 0.2494]], "relaxed_in": "r²SCAN+rVV10", "before_relaxation": {"source": "a guess, made by putting other elements into another crystal's structure, and relaxing or resizing it with learned potentials", "space_group": "I4mm", "cell": {"a": 8.016, "c": 11.635}, "sites": [["Cs", "4b", 0, 0.5, 0], ["Ta", "2a", 0, 0, 0.219], ["S", "2a", 0, 0, 0.0315], ["I", "2a", 0, 0, 0.4837], ["I", "8c", 0.2454, 0.2454, 0.2471]]}}, "values": {"formation_energy_eV_per_atom": -1.2, "energy_above_hull_meV_per_atom": 0, "cohesive_energy_eV_per_atom": 3.45, "band_gap_eV": 1.1, "gap_is_direct": false, "least_direct_gap_eV": 1.16, "density_g_per_cm3": 5.09, "volume_Å3_per_atom": 40.39, "magnetic_order": "none", "formation_energy_with_spin_orbit_eV_per_atom": -1.189, "band_gap_with_spin_orbit_eV": 0.9, "least_direct_gap_with_spin_orbit_eV": 0.96, "dimensions_of_bonding": 3, "is_polar": true, "nearest_neighbours_Å": {"Ta–S": 2.18, "Ta–I": 2.79, "Cs–I": 3.99}, "neighbours": {"Cs": "10 I (2 at 3.99, 4 at 4.01 and 4 at 4.02 Å) and 2 S at 4.00 Å [CsI₁₀S₂ cuboctahedron]", "Ta": "1 S at 2.18 Å and 5 I (4 at 2.79 and 1 at 3.04 Å) [TaSI₅ octahedron, uneven bonds, angles 83 to 97°]", "S": "1 Ta at 2.18 Å and 4 Cs at 4.00 Å", "I1": "1 Ta at 3.04 Å and 4 Cs at 3.99 Å", "I2": "1 Ta at 2.79 Å and 4 Cs (2 at 4.01 and 2 at 4.02 Å)"}, "lowest_mixture_of_other_formulas": [{"formula": "CsTaI6", "space_group": "C2/c", "share_of_atoms": 0.444, "formation_energy_eV_per_atom": -0.877, "structure_is_from": "the Materials Project"}, {"formula": "CsI", "space_group": "Pm-3m", "share_of_atoms": 0.278, "formation_energy_eV_per_atom": -1.802, "structure_is_from": "the Materials Project"}, {"formula": "TaS2", "space_group": "P6_3/mmc", "share_of_atoms": 0.167, "formation_energy_eV_per_atom": -1.209, "structure_is_from": "the Materials Project"}, {"formula": "CsI3", "space_group": "Pnma", "share_of_atoms": 0.111, "formation_energy_eV_per_atom": -0.954, "structure_is_from": "the Materials Project"}], "energy_above_that_mixture_meV_per_atom": -2}, "notes_on_the_results": {"notes": ["The relaxed crystal is itself among the listed phases, one built by analogy with a form of Cs₂TaSCl₅.", "No moments survive from a start with parallel spins.", "The band gap is indirect, from Γ to the zone-boundary point k = (0, 0, 1). The least direct gap lies at Γ. Here k is in the reciprocal axes of the conventional cell.", "At its size, the gap in r²SCAN+rVV10 is typically 20 to 40% too narrow, by our tests, and can be under half the real one."], "on_the_method": {"known_error": "On compounds with a large volume per atom in our tests, it missed measured formation enthalpies by 0.06 eV per atom and volumes by 1.7% on average. Its competing phases and elements may have used any of our builds. Put on one zero, their energies agreed within 0.13 meV per atom in nine of ten, but about one magnetic run in fifty ended in another state."}}, "run_times": {"relaxation_and_ground_state": ["The learned potential PET-MAD, first guess at the structure, which DFT may not use (9 atoms): 9 s on 4 vCPUs (AMD EPYC).", "Our DFT code, r²SCAN+rVV10 single point, 2 runs (9 atoms): 4 s (16 k-points) and 8 s (3×3×3 k-mesh, spin-polarised) on 4 vCPUs (AMD EPYC).", "Our DFT code, r²SCAN+rVV10 relaxation (9 atoms, 3×3×3 k-mesh, 6 steps): 10 s on 4 vCPUs (AMD EPYC).", "Our DFT code, r²SCAN+rVV10 relaxation (9 atoms, 5×5×5 k-mesh, 2 steps): 22 s on 16 vCPUs (Intel Xeon).", "Our DFT code, r²SCAN+rVV10 single point with band energies, 2 runs (9 atoms, 3×3×3 k-mesh): 6 s (bands at 11 k-points) and 9 s (bands at 30 k-points) on 4 vCPUs (AMD EPYC).", "Our DFT code, r²SCAN+rVV10+SOC single point with band energies, 2 runs (9 atoms, 16 k-points): 6 s (bands at 9 k-points) and 25 s (with a search for the band edges over many further k-points) on 16 vCPUs.", "Together these used 17 vCPU-minutes."]}}